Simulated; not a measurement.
{"formula": "CsFe(SeO4)2", "space_group": "P-3m1", "property": "electronic permittivity and Born charges", "method": {"name": "HSE06 perturbation theory, with the ions held, on the structure from r²SCAN+U (U = 2.5 eV on Fe), in its magnetic order and averaged over that order's domains", "program": "dft", "known_error": "In our tests of HSE06 on 15 magnetic insulators, beside four in which it gave no value or didn't finish, the electronic permittivity was typically 6% from the measured one, and no crystal's mean error was much over 10%, except in two compounds of Eu, whose values were 20 and 51% too high."}, "notes": ["The indices and the reflectance, at normal incidence, hold well below the gap and above the vibrations, and the polarisability is by Clausius and Mossotti's relation. A single permittivity is a mean over directions, and the single index and the reflectance follow from the mean electronic permittivity. The principal indices are listed lowest first, and the birefringence is their spread.", "Tensors have x along a and y in the plane of a and b, and a Born tensor is that of the atom at its site's listed position, with a row for each direction of the field. An element's sites are numbered in the structure's order.", "The remaining notes are on the crystal's structure and ground state.", "In our tests on oxides, the gap in r²SCAN with a U missed measured ones by 0.5 eV on average, and was about as often too wide as too narrow.", "r²SCAN+U can choose the wrong magnetic order, or give one to a crystal that really has none."], "caution": "Some of these results are doubtful; see the notes after them.", "values": {"electronic_permittivity": 2.83, "refractive_index": 1.68, "principal_refractive_indices": [1.627, 1.71, 1.71], "birefringence": 0.083, "reflectance_below_the_gap": 0.065, "electronic_polarisability_Å3_per_formula_unit": 19.6, "electronic_permittivity_tensor": [[2.92, 0, 0], [0, 2.92, 0], [0, 0, 2.65]], "born_charges_e": [{"site": "Cs", "mean": 1.34, "tensor": [[1.27, 0, 0], [0, 1.27, 0], [0, 0, 1.49]]}, {"site": "Fe", "mean": 4.62, "tensor": [[5.08, 0, 0], [0, 5.08, 0], [0, 0, 3.7]]}, {"site": "Se", "mean": 4.04, "tensor": [[4.39, 0, 0], [0, 4.39, 0], [0, 0, 3.32]]}, {"site": "O1", "mean": -1.33, "tensor": [[-1.14, 0, 0], [0, -1.14, 0], [0, 0, -1.73]]}, {"site": "O2", "mean": -1.89, "tensor": [[-2.73, 1.01, 0.99], [1.01, -1.56, -0.57], [0.71, -0.41, -1.4]]}]}, "structure": {"cell": {"a": 5.412, "c": 8.556}, "sites": [["Cs", "1a", 0, 0, 0], ["Fe", "1b", 0, 0, 0.5], ["Se", "2d", "1/3", "2/3", 0.295], ["O", "2d", "1/3", "2/3", 0.1063], ["O", "6i", 0.1672, 0.8328, 0.3569]], "relaxed_in": "r²SCAN+U (U = 2.5 eV on Fe)", "starting_structure": "a calculated one from the Materials Cloud three-dimensional crystals database, as copied in the data set Massive Atomic Diversity"}, "ground_state": {"method": "r²SCAN+U", "program": "dft", "energy_above_hull_meV_per_atom": 46, "magnetic_order": "antiferromagnetic"}, "notes_on_the_results": {"notes": ["The structure's stability wasn't tested in HSE06. In r²SCAN+U a vibration at Γ is imaginary, at 128i cm⁻¹.", "The remaining notes are on the crystal's structure and ground state.", "The crystal lies 46 meV per atom above another structure of this formula, one from Alexandria in space group R-3.", "A non-collinear magnetic order, of which none was calculated, is likely to be lower."]}, "run_times": {"this_property": ["HSE06 single point (24 atoms, 12 k-points, spin-polarised): 25 s on 16 vCPUs (AMD EPYC).", "HSE06 DFPT permittivity and Born charges with their ground state (24 atoms, 12 k-points, further k-points of its own for the field's response, spin-polarised): 4.4 min on 32 vCPUs (AMD EPYC).", "Together these used 2.5 vCPU-hours."]}}